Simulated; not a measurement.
{"formula": "Sr4Ag2N", "space_group": "I4/mmm", "property": "plasma frequency and Fermi velocity", "method": {"name": "r²SCAN", "program": "The DFT code and BoltzTraP2 26.3.1", "known_error": "In our tests on 28 metals, its plasma frequencies missed the measured ones by 13% in the median and were mostly too high, most of all in the magnets Fe and FeSn, at 1.7 and 2.6 times the measured."}, "notes": ["BoltzTraP2 interpolated the bands from 625 irreducible k-points. The sums over the Fermi surface are at 300 K, without spin–orbit coupling. The plasma frequency is Drude's, unscreened. All electrons are taken to have one mean free path λ, which isn't calculated. Correlations that make electrons heavier are left out."], "structure": {"cell": {"a": 5.163, "c": 16.152}, "sites": [["Sr", "4c", 0, 0.5, 0], ["Sr", "4e", 0, 0, 0.1633], ["Ag", "4e", 0, 0, 0.3635], ["N", "2a", 0, 0, 0]], "relaxed_in": "r²SCAN", "starting_structure": "a calculated one from the Alexandria database"}, "values": {"plasma_frequency_eV": 2.69, "rms_fermi_velocity_1e5_m_per_s": 4.42, "resistivity_times_mean_free_path_1e-16_ohm_m2": 32.7, "lowest_plasma_frequency_eV": 2.45, "highest_plasma_frequency_eV": 2.8, "resistivity_times_mean_free_path_along_best_axis_1e-16_ohm_m2": 31.6, "resistivity_times_mean_free_path_along_worst_axis_1e-16_ohm_m2": 35.0}, "ground_state": {"method": "r²SCAN", "program": "dft", "energy_above_hull_meV_per_atom": 80, "magnetic_order": "none"}, "notes_on_the_results": {"notes": ["The plasma frequency is 2.80 eV in the ab plane and 2.45 along c, with a root mean square of 2.69. On their own k-mesh, these sums have 0.44 states per eV and atom at the Fermi level.", "The resistivity times λ is 31.6 × 10⁻¹⁶ Ω m² in the ab plane and 35.0 along c, with a harmonic mean of 32.7."]}, "run_times": {"this_property": ["r²SCAN single point with band energies, 2 runs (7 atoms, 243 k-points): 14 s (bands at 46 k-points) and 16 s (bands at 100 k-points) on 4 vCPUs (AMD EPYC).", "r²SCAN single point with band energies, 5 runs (7 atoms, 243 k-points): from 7 s (bands at 244 k-points) to 17 s (bands at 625 k-points) on 16 vCPUs (AMD EPYC), summing to 57 s.", "BoltzTraP2, band interpolation and Boltzmann transport, 4 runs (7 atoms, 3 bands): from 4 s (46 irreducible k-points) to 5 s (625 irreducible k-points) on 4 vCPUs (AMD EPYC), summing to 17 s.", "Together these used 18 vCPU-minutes."]}}